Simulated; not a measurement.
{"formula": "HfVSi2O7", "space_group": "C2", "property": "magnetic ground state among collinear orders", "method": {"name": "r²SCAN+U (U = 1 eV on V)", "program": "dft", "known_error": "On oxides and halides with a U in our tests, it told rightly whether a magnet has a net moment or is an antiferromagnet in 158 of 184, missed measured ordered moments by 0.3 μB on average, and gave an order to 10 of 11 that really have none. Its competing phases and elements may have used one too. Put on one zero, their energies agreed within 0.13 meV per atom in nine of ten, but about one magnetic run in fifty ended in another state."}, "notes": ["The moments are spins alone, and a site's is that within a sphere whose radius is about 0.4 of its atom's shortest bond.", "The values with spin–orbit coupling rest on a further run, with no atom moved and the spins started along c. All the others leave it out.", "In our tests on oxides, the gap in r²SCAN with a U missed measured ones by 0.5 eV on average, and was about as often too wide as too narrow."], "caution": "Some of these results are doubtful; see the notes after them.", "structure": {"cell": {"a": 6.549, "b": 8.505, "c": 4.71, "beta": 102.14}, "sites": [["Hf", "2a", 0, 0, 0], ["V", "2a", 0, 0.3754, 0], ["Si", "4c", 0.2219, 0.6847, 0.4091], ["O", "2b", 0, 0.6733, 0.5], ["O", "4c", 0.1119, 0.1847, 0.2809], ["O", "4c", 0.2226, 0.8441, 0.2149], ["O", "4c", 0.2504, 0.0303, 0.7838]], "relaxed_in": "r²SCAN+U (U = 1 eV on V)", "starting_structure": "a calculated one from the Open Quantum Materials Database"}, "values": {"magnetic_order": "antiferromagnetic", "kind_of_order_is_decided_in_this_method": true, "net_moment_μB_per_formula_unit": 0.0, "site_moments_μB": {"V": [2.27, -2.27]}, "with_spin_orbit": {"sizes_of_spin_moments_μB": {"V": 2.27}}, "without_it_on_the_same_k_points": {"sizes_of_spin_moments_μB": {"V": 2.27}}, "list_of_orders": [{"order": "the ground state's order (spins opposed in all of the V–V pairs at 4.71 Å and all at 5.37 Å)", "energy_meV_per_magnetic_atom": -0.9}, {"order": "spins opposed in all of the V–V pairs at 4.71 Å and half at 5.37 Å", "energy_meV_per_magnetic_atom": -0.6}, {"order": "spins opposed in all of the V–V pairs at 4.71 Å and none at 5.37 Å", "energy_meV_per_magnetic_atom": -0.3}, {"order": "spins opposed in none of the V–V pairs at 4.71 Å and half at 5.37 Å", "energy_meV_per_magnetic_atom": -0.1}, {"order": "parallel spins", "energy_meV_per_magnetic_atom": 0}]}, "ground_state": {"method": "r²SCAN+U", "program": "dft", "energy_above_hull_meV_per_atom": 48}, "notes_on_the_results": {"notes": ["By their coarse meshes of k-points, the list's energies can be several meV off.", "The lowest orders that were compared lie within 1 meV per magnetic atom of each other, so in this method the crystal would order only below about 10 K, if at all, unless other pairs of spins couple more strongly.", "Spins are opposed in all of the V–V pairs at 4.71 Å and in all at 5.37 Å.", "This is the lowest state found from seven collinear starts. The list's distances and energies, per V, are from rougher runs with fewer k-points, on the structure relaxed from parallel spins. With the full k-points, and relaxed only where that promised a gain, this state lies 0.9 meV per V below parallel spins. Relaxing this order promised next to no gain, so its structure is the one to which the parallel start relaxed. The list leaves out further states, from 0.0 up."]}}